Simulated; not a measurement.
{"formula": "Y3Al5O12", "space_group": "Ia-3d", "property": "an insulator's onset of absorption, refractive index and limiting solar efficiency", "method": {"name": "an absorption spectrum, starting from the crystal as relaxed in r²SCAN", "program": "dft", "settings": {"gap": "G0W0", "wavelength": 589, "thickness": 500}, "run_in": "r²SCAN", "by_quantity": ["optical gap: r²SCAN with independent particles and G₀W₀'s gap, where absorption reaches 1 per μm", "band gap: G₀W₀ from r²SCAN", "birefringence: r²SCAN with independent particles and G₀W₀'s gap, at 589 nm; in size", "birefringence: r²SCAN with independent particles and G₀W₀'s gap, at long wavelengths; in size", "electronic permittivity: r²SCAN with independent particles and G₀W₀'s gap", "refractive index: r²SCAN with independent particles and G₀W₀'s gap, at 589 nm", "refractive index: r²SCAN with independent particles and G₀W₀'s gap, at long wavelengths"], "in_general": "Direct transitions are summed as independent particles, usually on r²SCAN's bands, and all are moved by one shift, to the chosen method's least direct gap. Excitons, local fields, phonons and spin–orbit coupling are left out. Abbe numbers are typically a quarter too high, and absorption near the edge is often only half the measured. The DFT code gives the shifted dielectric function and the gap's transitions, from few k-points, since it interpolates by k·p theory. Our own scripts work out the absorption, indices, Kane energy and a film's limiting efficiency under NREL's ASTM G173 spectrum.", "caveats": ["A shift to G₀W₀'s gap, with no excitons to draw the absorption back down, tends to make the index and its dispersion too low, most where the gap is wide."]}, "notes": ["A shift to G₀W₀'s gap, with no excitons to draw the absorption back down, tends to make the index and its dispersion too low, most where the gap is wide. Our tests of the index and the Abbe number were with HSE06's gap."], "structure": {"cell": {"a": 12.01}, "sites": [["Y", "24c", 0.125, 0, 0.25], ["Al", "16a", 0, 0, 0], ["Al", "24d", 0.375, 0, 0.25], ["O", "96h", 0.0307, 0.0504, 0.6489]], "relaxed_in": "r²SCAN", "starting_structure": "a measured one from the Crystallography Open Database"}, "values": {"photon_energy_at_which_absorption_reaches_1_per_μm_in_eV": "7.95 (0.54 eV above the gap)", "height_of_the_onset_of_absorption_above_the_band_gap_in_eV": 0.54, "Kane_energy_of_the_transition_across_the_least_direct_gap_in_eV": 0.0, "spread_of_the_onset_of_absorption_between_polarisations_in_eV": 0, "absorption_coefficient_at_589_nm_in_per_μm": 0, "limiting_solar_efficiency_of_a_film_500_nm_thick_in_%": 0, "refractive_index_at_589_nm": 1.75, "refractive_index_at_589_nm_if_that_lies_below_the_direct_gap": 1.75, "long-wave_refractive_index_by_independent_particles": 1.74, "electronic_permittivity_by_independent_particles": 3.03, "birefringence_at_589_nm": 0, "birefringence_at_589_nm_if_that_lies_below_the_direct_gap": 0, "long-wave_birefringence_by_independent_particles": 0, "Abbe_number": 80.5, "band_gap_by_G₀W₀_to_which_the_spectrum_is_moved_in_eV": 7.42}, "notes_on_the_results": {"notes": ["Optical spectrum by independent particles, in the DFT code with r²SCAN, without excitons, local fields, phonons or spin–orbit coupling. Every transition is moved up by 2.32 eV, which makes the least direct gap the same as in G₀W₀ from r²SCAN, 7.42 eV. That is also its band gap.", "The transition across r²SCAN's least direct gap, at Γ, is forbidden or nearly so: its Kane energy 2|p|²/m is under 0.01 eV. The first one at that point whose mean Kane energy is 1 eV or more lies 0.59 eV higher.", "Averaged over polarisations, absorption reaches 1 per μm (10⁴ cm⁻¹) at 7.95 eV, which is 0.54 eV above the band gap of 7.42 eV, and 10 per μm at 8.77 eV. At 589 nm (2.10 eV) there is none. Direct absorption that is under 1 per μm, but can still matter in a thick piece, begins at the least direct gap of 7.42 eV.", "Up to 14 eV, the mean ε₂ has a peak of 6.7 at 11.6 eV.", "With the ions held, the mean permittivity is 3.03 in the static limit, for a long-wave index of 1.74. At 589 nm the refractive index is 1.75. The index rises by 0.0094 from 656 to 486 nm, for an Abbe number of 80.5.", "So wide a gap takes little sunlight: a film 500 nm thick would have a limiting efficiency of 0.0%."]}, "run_times": {"this_calculation": ["G₀W₀@r²SCAN quasiparticle energies with their ground state, 3 runs (80 atoms): from 26 s (1 k-point, 2,207 bands, 100 eV screening cutoff) to 85 s (2 k-points, 2,207 bands, 100 eV screening cutoff) on 16 vCPUs, summing to 2.6 min.", "G₀W₀@r²SCAN quasiparticle energies with their ground state, 3 runs (80 atoms): from 76 s (1 k-point, 4,489 bands, 165 eV screening cutoff) to 5.2 min (1 k-point, 8,567 bands, 260 eV screening cutoff) on 60 vCPUs (AMD EPYC), summing to 7.8 min.", "r²SCAN single point with independent-particle optics, 2 runs (80 atoms, 3×3×3 k-mesh): 37 s (1 k-point for the optics, 194 empty bands) and 13 min (262 empty bands) on 16 vCPUs (Intel Xeon).", "Together these used 12 vCPU-hours."]}}